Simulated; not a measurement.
{"formula": "CoTiF6", "space_group": "R-3", "property": "magnetic ground state among collinear orders", "method": {"name": "r²SCAN+U (U = 2.3 eV on Co and 1.4 eV on Ti)", "program": "dft", "known_error": "On oxides and halides with a U in our tests, it told rightly whether a magnet has a net moment or is an antiferromagnet in 158 of 184, missed measured ordered moments by 0.3 μB on average, and gave an order to 10 of 11 that really have none. Its competing phases and elements may have used any of our builds. Put on one zero, their energies agreed within 0.13 meV per atom in nine of ten, but about one magnetic run in fifty ended in another state."}, "notes": ["The moments are spins alone, and a site's is that within a sphere whose radius is about 0.4 of its atom's shortest bond.", "In our tests on five chlorides and bromides, the gap in r²SCAN with a U was up to 1.5 eV too narrow. We have tested no fluoride, whose gap may be several eV too narrow."], "caution": "Some of these results are doubtful; see the notes after them.", "values": {"magnetic_order": "antiferromagnetic", "kind_of_order_is_decided_in_this_method": true, "net_moment_μB_per_formula_unit": 0.0, "site_moments_μB": {"Co": [2.66, -2.66]}, "list_of_orders": [{"order": "the ground state's order (spins opposed in 2/3 of the Co–Co pairs at 5.19 Å and 1/3 at 5.39 Å)", "energy_meV_per_magnetic_atom": -1.4}, {"order": "spins opposed in none of the Co–Co pairs at 5.19 Å and all at 5.39 Å", "energy_meV_per_magnetic_atom": -1.3}, {"order": "spins opposed in 2/3 of the Co–Co pairs at 5.19 Å and 2/3 at 5.39 Å", "energy_meV_per_magnetic_atom": -0.2}, {"order": "parallel spins", "energy_meV_per_magnetic_atom": 0}]}, "structure": {"cell": {"a": 5.193, "c": 13.442}, "sites": [["Co", "3a", 0, 0, 0], ["Ti", "3b", 0, 0, 0.5], ["F", "18f", -0.0517, 0.2656, 0.4195]], "relaxed_in": "r²SCAN+U (U = 2.3 eV on Co and 1.4 eV on Ti)", "starting_structure": "a calculated one from the Open Quantum Materials Database"}, "ground_state": {"method": "r²SCAN+U", "program": "dft", "energy_above_hull_meV_per_atom": 0}, "notes_on_the_results": {"notes": ["By their coarse meshes of k-points, the list's energies can be several meV off.", "Spins are opposed in 2/3 of the Co–Co pairs at 5.19 Å and in 1/3 at 5.39 Å. The spins form alternating (101) layers, 4.3 Å apart.", "This is the lowest state found from nine collinear starts. The list's distances and energies, per Co, are from rougher runs with fewer k-points, on the structure relaxed from parallel spins. With the full k-points, and relaxed only where that promised a gain, this state lies 1.4 meV per Co below parallel spins. Relaxing this order promised next to no gain, so its structure is the one to which the parallel start relaxed. The list leaves out the state without moments, which lies at +2853.", "The electrons with a U may settle in several states, and this is the lowest that a search found in this cell."]}}